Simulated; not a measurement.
{"formula": "GaPO4", "space_group": "P3_121", "property": "point defect", "of": {"defect": "F on O's site", "site": ["O", "6c", 0.1343, 0.7259, 0.7951]}, "method": {"name": "DD-RSH-CAM supercell at one k-point, with the atoms held where r²SCAN left them after a search in PBEsol, and corrected for its size", "program": "VASP 6.6.1, with our DFT code for the band gap and the permittivities, and pydefect 0.10.1 for the correction", "known_error": "Seventeen donors' levels were 0.19 eV from measured ones on average, but the six deeper than 0.1 eV were 0.4 off and the worst 1.7."}, "notes": ["Charges from +1 to −1 were calculated, in a supercell of 72 atoms whose images lie 9.8 Å apart. There, at one mean-value k-point, away from Γ, VASP relaxed twelve defect structures with PBEsol, and then, with r²SCAN, the best at each charge that the defect held. A relaxation stops, often at its first step in the second functional, once it is predicted to gain under 4 meV more in the first or 8 meV in the second, and that gain is counted. One that runs out of steps may have up to 50 meV left. The size correction (after Kumagai and Oba) uses a static permittivity of 5.5 to 5.6 by axis. Of two sites it is on the one that is lowest at a charge of +1, by 0.51 eV in PBEsol. Its other charges were started only there, and on another site its levels may differ.", "Only the nearest neighbours are listed, so longer bonds may be left out.", "In our tests on nine oxides of Zn, Cd or main-group metals, DD-RSH-CAM's gap was always wider than the measured one, by 0.7 eV on average. So this gap may be too wide, and levels may lie nearer one edge or both than is given.", "The remaining notes are on the crystal's structure and ground state.", "The gap in r²SCAN is typically 20 to 30% too narrow, by our tests."], "caution": "Some of these results are doubtful; see the notes after them.", "structure": {"cell": {"a": 4.904, "c": 11.082}, "sites": [["Ga", "3a", 0.4561, 0, "1/3"], ["P", "3b", 0.4559, 0, "5/6"], ["O", "6c", 0.0886, 0.6808, 0.2746], ["O", "6c", 0.1343, 0.7259, 0.7951]], "relaxed_in": "r²SCAN", "starting_structure": "a measured one from the Crystallography Open Database"}, "values": {"host_band_gap_eV": 9.53, "stable_charges": [1, -1], "transition_levels": [{"charges": "+1/-1", "above_valence_band_eV": 6.74, "below_conduction_band_eV": 2.79}]}, "ground_state": {"method": "r²SCAN", "program": "our DFT code", "energy_above_hull_meV_per_atom": 0, "magnetic_order": "none"}, "notes_on_the_results": {"notes": ["VASP then ran DD-RSH-CAM on three of the defect's structures and on the perfect cell, with the atoms held. Those are the states that were stable in r²SCAN or might become so, and the hybrid hasn't tested any other charge. The valence-band top is the perfect cell's highest level, moved by r²SCAN's step from its k-point to the true top, and the gap of 9.5 eV is DD-RSH-CAM's by our DFT code. DD-RSH-CAM's share of exact exchange falls from 100% at short range to 38% at long range, which is the inverse of the crystal's electronic permittivity, and is half way between at 0.3 Å.", "As the Fermi level rises through the gap, the defect's charge goes from +1 to −1. (+1/−1) lies 6.74 eV above the valence-band top and 2.79 eV below the conduction-band bottom. It takes more than one electron at once (negative U), and there the charge 0 lies 1.06 eV higher.", "Counting from the valence-band top, the study from r²SCAN's energies, in HSE06's gap of 6.7 eV, has (+1/−1) at 4.52 eV. That puts (+1/−1) 2.17 eV below HSE06's conduction-band bottom.", "At a charge of +1, it has 1 P at 1.55 Å, where O had 1 P at 1.53 Å and 1 Ga at 1.83 Å (of which 1 Ga is now 3.06 Å away), and one Ga atom has moved 1.2 Å away from the defect's site. At a charge of −1, it has 2 Ga at 1.99 to 2.04 Å, where O had 1 P at 1.53 Å and 1 Ga at 1.83 Å (of which 1 P is now 2.74 Å away), and lies 1.5 Å off the site.", "At a charge of +1, DD-RSH-CAM leaves a force of 1.6 eV/Å, net of any in the perfect cell, on an atom, so that state might gain up to some tenths of an eV by relaxing."]}, "run_times": {"this_property": ["Our DFT code, r²SCAN DFPT permittivity and Born charges with their ground state (18 atoms, 50 k-points, further k-points of its own for the field's response): 11 s on 16 vCPUs (AMD EPYC).", "Our DFT code, RPA@r²SCAN dielectric matrix at one q-point with its ground state (18 atoms, 4 k-points, 963 empty bands, 150 eV screening cutoff): 18 s on 16 vCPUs (AMD EPYC).", "Our DFT code, DD-RSH-CAM single point (18 atoms, 36 k-points): 37 s on 16 vCPUs (AMD EPYC).", "Our DFT code, DD-RSH-CAM's screened stand-in single point with band energies (18 atoms, 36 k-points, bands at 1 k-point): 51 s on 16 vCPUs (AMD EPYC).", "Our DFT code, r²SCAN single point (18 atoms, 50 k-points): 16 s on 4 vCPUs (Intel Xeon).", "Our DFT code, HSE06 single point with band energies (18 atoms, 36 k-points, bands at 1 k-point): 44 s on 16 vCPUs (AMD EPYC).", "Our DFT code, r²SCAN single point with band energies (18 atoms, 108 k-points, bands at 4 k-points): 16 s on 4 vCPUs (AMD EPYC).", "Our DFT code, r²SCAN DFPT Γ-point phonons, permittivity and Born charges with their ground state (18 atoms, 50 k-points, further k-points of its own for the field's response): 2.3 min on 4 vCPUs (Intel Xeon Platinum 8259CL).", "pydefect, finite-size charge corrections, 13 runs: 2 to 3 s each on 4 vCPUs (AMD EPYC), summing to 28 s.", "Its runs, timed or not, include those on the perfect crystal, and the semilocal search for the defect's structures."]}}